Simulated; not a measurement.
{"formula": "Mn2Pd9Te", "space_group": "P4/mmm", "property": "orbital make-up of the electronic states", "method": {"name": "r²SCAN, with Löwdin's projections of the states", "program": "our DFT code", "known_error": "In our tests on 61 crystals, our DFT code and VASP agreed within 0.05 eV on a centre and 1 point on a share nine times in ten, but another choice of orbitals often changes a share by 10 to 60% of itself, and typically moves a centre by 0.1 eV, or by 0.3 for an early metal's d and 0.7 for a metal's p."}, "notes": ["Our DFT code projects the states on free atoms' orbitals, made orthogonal by Löwdin's method, and our own script averages over energy, so counts and shares are approximate.", "A shell's centre is the mean energy of the middle 80% of its filled states, over all its element's atoms, and its marks are the means around their 10% and 90% points. Its count includes its share of the bonds, so a formally empty shell has one too.", "Energies are from the Fermi level, and states are counted down to −12 eV, or −17 for Te 5s and Te 5p. A shell may have gaps between its marks, so its centre is a mean and needn't be a level. Weight in a distant band can pull a mark far out, and the centre too.", "Densities of states are of both spins, and are converged to about 5%, except beside narrow peaks and in dips. Those at the Fermi level are averaged over about 0.1 eV, so beside a steep edge they take in its tail.", "The rest of the states lies in shells that aren't named, such as most elements' outer s, or in no orbital, as between the atoms. Most metals' empty p shells aren't projected on, so their neighbours' counts and shares take in part of that weight.", "These states are calculated without spin–orbit coupling, which would split Te 5p.", "The remaining notes are on the crystal's structure and ground state.", "r²SCAN can give a metal moments that are too large, or that the real one lacks, and can choose the wrong order."], "caution": "The crystal's structure or ground state is in some doubt; see the notes after the results.", "structure": {"cell": {"a": 3.947, "c": 11.911}, "sites": [["Mn", "2g", 0, 0, 0.3405], ["Pd", "1c", 0.5, 0.5, 0], ["Pd", "2e", 0, 0.5, 0.5], ["Pd", "2h", 0.5, 0.5, 0.3377], ["Pd", "4i", 0, 0.5, 0.1757], ["Te", "1a", 0, 0, 0]], "relaxed_in": "r²SCAN", "starting_structure": "a calculated one from the Alexandria database"}, "values": {"filled_shells": {"Mn 3d": {"electrons_per_atom": 5.4, "centre_eV": -2.95, "lower_mark_eV": -4.6, "upper_mark_eV": -1.1}, "Pd 4d": {"electrons_per_atom": 9.4, "centre_eV": -2.71, "lower_mark_eV": -4.7, "upper_mark_eV": -0.9}, "Te 5s": {"electrons_per_atom": 1.8, "centre_eV": -12.37, "lower_mark_eV": -13.6, "upper_mark_eV": -2.9}, "Te 5p": {"electrons_per_atom": 3.8, "centre_eV": -5.39, "lower_mark_eV": -7.0, "upper_mark_eV": -1.2}}, "states_at_the_fermi_level_per_eV_per_atom": 0.74, "mean_states_per_eV_per_atom_in_ranges_from_the_fermi_level": {"−1.5 to 0 eV": 1.29, "−0.3 to 0 eV": 0.81, "0 to 0.3 eV": 0.62, "0 to 1.5 eV": 0.35}, "shares_at_the_fermi_level_percent": {"Pd 4d": 73, "Te 5p": 8, "Mn 3d": 4, "the rest": 15}, "states_at_the_fermi_level_per_eV_per_atom_of_its_element": {"Mn 3d": 0.19, "Pd 4d": 0.72, "Te 5s": 0.039, "Te 5p": 0.71}}, "ground_state": {"method": "r²SCAN", "program": "our DFT code", "energy_above_hull_meV_per_atom": 41, "magnetic_order": "ferromagnetic", "kind_of_order_is_decided_in_this_method": false}, "notes_on_the_results": {"notes": ["Within 1.5 eV of the Fermi level the density of states, per eV and atom and averaged over about 0.1 eV, is highest (2.08) at the lower end of that range. Within 1.5 eV of the Fermi level it is lowest (0.23) at the upper end of that range.", "The remaining notes are on the crystal's structure and ground state.", "The magnetic order is undecided, since the lowest states are too close to rank with confidence."]}, "run_times": {"this_property": ["Our DFT code, r²SCAN single point with density of states (12 atoms, 243 k-points, 1,734-point k-mesh for the density of states, spin-polarised): 55 s on 16 vCPUs (AMD EPYC)."]}}